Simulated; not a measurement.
{"formula": "C7H4Cl4FGaO", "space_group": "P2_1/m", "property": "Bader charges", "method": {"name": "r²SCAN+rVV10, with Bader's analysis of the density", "program": "our DFT code", "known_error": "In our tests on over 100 crystals, our DFT code's and VASP's mean charges of an element differed by 0.01 e in the median, and by about 0.3 e at most, in perchlorates, where our DFT code's match a calculation with all the electrons."}, "notes": ["Sites are numbered by element in the order of the structure's list, and are given only where an element's atoms differ by 0.05 e or more.", "A Bader charge is not an oxidation state: in a salt it's usually smaller, and in an alloy it also counts how the atoms share the space.", "Our own script averages the atoms' charges, and gives any maximum of the density on a bond between two like atoms of a non-metal or metalloid to those atoms.", "The remaining notes are on the crystal's structure and ground state.", "In a crystal of molecules, the gap in r²SCAN+rVV10 was typically 35 to 45% narrower than by G₀W₀ in our tests."], "values": {"mean_charges_e": {"Ga": 1.72, "H": 0.12, "C": 0.23, "O": -1.22, "Cl": -0.49, "F": -0.68}, "charges_of_unlike_sites_e": {"C1": 0.0, "C2": 1.04, "C3": 0.03, "C4": 0.04, "C5": 0.49, "C6": 0.0, "C7": 0.04, "Cl1": -0.15, "Cl2": -0.6, "Cl3": -0.6}, "mean_basin_volumes_Å3": {"Ga": 10.5, "H": 6.0, "C": 10.5, "O": 15.2, "Cl": 32.8, "F": 16.4}}, "structure": {"cell": {"a": 8.857, "b": 6.897, "c": 9.212, "beta": 98.03}, "sites": [["Ga", "2e", 0.0321, 0.25, 0.3299], ["H", "2e", 0.1549, 0.25, 0.7782], ["H", "2e", 0.2622, 0.25, 0.043], ["H", "2e", 0.6112, 0.25, 0.6635], ["H", "2e", 0.7152, 0.25, 0.9278], ["C", "2e", 0.2769, 0.25, 0.8114], ["C", "2e", 0.3048, 0.25, 0.5533], ["C", "2e", 0.3354, 0.25, 0.9581], ["C", "2e", 0.3753, 0.25, 0.7038], ["C", "2e", 0.4929, 0.25, 0.9947], ["C", "2e", 0.5343, 0.25, 0.7451], ["C", "2e", 0.5936, 0.25, 0.8919], ["O", "2e", 0.1648, 0.25, 0.5184], ["Cl", "2e", 0.4206, 0.25, 0.4168], ["Cl", "2e", 0.814, 0.25, 0.4062], ["Cl", "4f", 0.0868, 0.5064, 0.2164], ["F", "2e", 0.5516, 0.25, 0.1362]], "relaxed_in": "r²SCAN+rVV10", "starting_structure": "a measured one from the Crystallography Open Database"}, "ground_state": {"method": "r²SCAN+rVV10", "program": "our DFT code", "energy_above_hull_meV_per_atom": 194, "magnetic_order": "none"}, "notes_on_the_results": {"notes": ["The basins leave out 3% of the cell, where the density is under 0.001 electrons per bohr³."]}, "run_times": {"this_property": ["Our DFT code, r²SCAN+rVV10 single point with Bader charges (36 atoms, 72 k-points): 19 s on 16 vCPUs (AMD EPYC)."]}}